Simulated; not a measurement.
{"formula": "BiCuO2", "space_group": "P2_1/m", "property": "quasiparticle band gap", "method": {"name": "G₀W₀ from r²SCAN with the DFT code's correction for the incomplete basis, without phonons or spin–orbit coupling, but for the values that name the coupling", "program": "The DFT code, with the basis correction from", "known_error": "In our tests on 40 compounds of Cu, G₀W₀ from r²SCAN with the basis correction and the self-energy's diagonal alone missed 26 measured band gaps by 0.3 eV on average (by 14% in the median) and by 0.8 at worst, and was too wide in 6 and too narrow in 20. It lay from 0.19 eV below to 0.78 eV above the 14 measured optical gaps, which excitons can lower, and differed from them by 7% in the median. Spin–orbit coupling was included in those tests."}, "notes": ["For the gap with spin–orbit coupling, each band edge is moved as the coupling moves it in r²SCAN.", "Coordinates of k are in the reciprocal axes of the conventional cell.", "The remaining notes are on the crystal's structure and ground state.", "r²SCAN binds monovalent Cu in oxides too weakly against divalent Cu and the metal, by about 0.1 eV for each Cu atom in our test against measurement. So it makes Cu₂O unstable against CuO and Cu, though the real one is stable."], "caution": "The crystal's structure or ground state is in some doubt; see the notes after the results.", "values": {"band_gap_eV": 1.77, "gap_type": "indirect", "valence_top_at": "near k = (0.5, 0.35, −0.5)", "conduction_bottom_at": "zone-boundary point k = (0.5, 0, 0)", "least_direct_gap_eV": 2.07, "least_direct_gap_at": "zone-boundary point k = (0.5, 0, 0)", "numerical_error_eV": 0.25, "quasiparticle_weight_at_valence_top": 0.69, "quasiparticle_weight_at_conduction_bottom": 0.79, "gap_between_the_same_states_in_r²SCAN_eV": 1.02, "gap_between_the_same_states_with_bare_exchange_eV": 9.3, "band_gap_with_spin_orbit_eV": 1.7, "least_direct_gap_with_spin_orbit_eV": 1.98}, "structure": {"cell": {"a": 6.019, "b": 3.559, "c": 6.624, "beta": 117.71}, "sites": [["Bi", "2e", 0.0864, 0.25, 0.2723], ["Cu", "2e", 0.4667, 0.25, 0.8393], ["O", "2e", 0.1248, 0.25, 0.6964], ["O", "2e", 0.7994, 0.25, 0.9205]], "relaxed_in": "r²SCAN+rVV10", "starting_structure": "a calculated one from the Materials Project"}, "ground_state": {"method": "r²SCAN+rVV10", "program": "dft", "energy_above_hull_meV_per_atom": 63, "band_gap_eV": 0.98, "band_gap_with_spin_orbit_eV": 0.91, "magnetic_order": "none"}, "notes_on_the_results": {"notes": ["G₀W₀ starts from r²SCAN without rVV10, whose gap on this structure is 1.02 eV.", "On 128 k-points, with the screening and the empty bands cut off at 100 eV, G₀W₀'s gap is an unconverged 1.21 eV between the final edge states. Extrapolating the mesh, from 64 and 128 points, changes that by 0.00 eV. The DFT code's own correction for the incomplete basis, taken from two further runs on that finer mesh, one without it and one with it and with the program's own choice of bands and screening cutoff, changes it by +0.57 eV. An edge lies between the mesh's points, where the correction is interpolated. The numerical error is about ±0.25 eV, mostly from the basis. The basis's share of that error isn't measured for this crystal, but is taken as 40% of the correction, and at least 0.25 eV.", "The compact d levels of Cu converge very slowly with the basis in GW, so where they form a band edge, the gap rests on the DFT code's correction for that basis, and may be off by a few tenths of an eV.", "As is usual, this G₀W₀ takes only the self-energy's diagonal, and linearises the quasiparticle equation. The weights Z are from the runs without the basis correction.", "The DFT code gives the quasiparticle levels and their correction for the basis, and our own scripts extrapolate them in k-points and interpolate them onto a denser mesh of k-points.", "The remaining notes are on the crystal's structure and ground state.", "Learned potentials relaxed some other structures of this formula and put them higher, and DFT didn't calculate them, so one may still be lower."]}, "run_times": {"this_property": ["G₀W₀@r²SCAN quasiparticle energies with their ground state, 2 runs (8 atoms, 331 bands, 100 eV screening cutoff): 15 s (64 k-points) and 32 s (128 k-points) on 16 vCPUs (AMD EPYC).", "r²SCAN+rVV10 single point with band energies, 2 runs (8 atoms, 80 k-points): 7 s (bands at 1 k-point) and 10 s (bands at 45 k-points) on 4 vCPUs (AMD EPYC).", "G₀W₀@r²SCAN quasiparticle energies without the basis correction, with their ground state (8 atoms, 128 k-points, 331 bands, 100 eV screening cutoff): 1.7 min on 4 vCPUs (Intel Xeon).", "G₀W₀@r²SCAN quasiparticle energies with the basis correction, with their ground state (8 atoms, 128 k-points, 226 bands, 100 eV screening cutoff): 1.9 min on 4 vCPUs (Intel Xeon).", "r²SCAN single point, 2 runs (8 atoms): 7 s (80 k-points) and 12 s (288 k-points) on 4 vCPUs (AMD EPYC).", "r²SCAN single point with band energies, 3 runs (8 atoms, 80 k-points): from 9 s (bands at 42 k-points) to 17 s (bands at 153 k-points) on 4 vCPUs (AMD EPYC), summing to 35 s.", "r²SCAN+SOC single point with band energies (8 atoms, 80 k-points, with a search for the band edges over many further k-points): 11 s on 16 vCPUs (AMD EPYC).", "r²SCAN single point with band energies (8 atoms, 80 k-points, bands at 1 k-point): 6 s on 4 vCPUs (AMD EPYC).", "Together these used 35 vCPU-minutes."]}}